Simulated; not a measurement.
{"subject": "Diffusion of Cu as an interstitial, at charge +1, along the (100) twin boundary of HfO2 (monoclinic)", "series": ["Interstitials diffusing along the (100) twin boundary of HfO2 (monoclinic), in which the moving element or its charge changes", "Diffusion of Cu as an interstitial, at charge +1, along grain boundaries of HfO2 (monoclinic), in which the boundary changes"], "method": "Plane-wave PAW r²SCAN, at a cutoff of 540 eV, with no spin–orbit coupling, zero-point energy, tunnelling or entropy. The periodic cell has 288 sites and one defect, 10.6 Å from its images. Its size is fixed, as are the atoms at its second boundary, 15.1 Å away. The perfect crystal's cell has 240 sites, and meshes that are about as dense. A learned potential proposed the defect's forms and the hops between them, some of several atoms at once, within about 4.5 Å of the boundary. An optimiser of ours then relaxed on r²SCAN's forces the forms that might be lowest, and the forms and saddles of the lowest routes, aiming at 0.03 eV/Å, on 2 k-points and with a Gaussian smearing of 0.01 eV. Those runs had no spin. Hops in which atoms pass from site to site in a ring round the cell were left out. Each relaxed hop was traced from end to end, in steps that move no atom by more than about 0.7 Å, so a short one may have no points but its ends and its top. No frequencies were calculated. Each energy is a single point on 2 k-points, with a search for lower electronic states, extrapolated from a smearing of 0.01 eV. In the hybrids that search is the program's lighter one. The other methods are such single points on r²SCAN's deciding structures, on 2 k-points, scaled to their own volume of HfO2: HSE06 (510 eV, lengths × 1), DD-PBE0 (510 eV, lengths × 1.001) and PBEsol (510 eV, lengths × 0.9974). Lengths, charges and moments are r²SCAN's. DD-PBE0 is a dielectric-dependent hybrid, whose share of exact exchange, 0.22, is one over r²SCAN's electronic permittivity of the host. The cell's charge is fixed, on a uniform background, with no correction for its images. Levels are means over the k-points, counted from the perfect crystal's valence edge. One with little share near the defect is the host's. The cell's charge bends the bands, and so shifts them by tenths of an eV or more. A route is a chain of hops that carries Cu on without end, at least partly along the named direction, and its migration barrier is its highest point over that defect's lowest form. Each migration barrier counts from the lowest state in its own cell, so where the boundary binds the mover it can have a higher one than the crystal and still carry more.", "known_errors": "In random cases with a gap, a second search, twice as hard and on another potential, changed the easiest direction's value by 0.14 eV on average (10% of the mean value), and by over 0.1 eV in 2 of 12, and the other direction's by 0.05 eV on average (3% of the mean value), and by over 0.1 eV in 1 of 10. In tests, mostly of metals' grain boundaries, a new search in a cell of about twice the area changed the easiest direction's value by 0.15 eV on average (8% of the mean value), and by over 0.1 eV in 7 of 12, and the other direction's by 0.13 eV on average (6% of the mean value), and by over 0.1 eV in 3 of 11. One ordered boundary or interface at 0 K isn't a real one, which is more disordered and has many routes.", "lab_check": "This sort missed its lab check, of migration barriers in oxides. The mean error of r²SCAN was 2.69 eV for 6 measured activation energies, none in HfO₂ (75% of their size, with all of ours too low). Differences between movers in one oxide were off by 2.33 eV, or 166% of their measured size. A measured one can include the cost of forming the defect, which a migration barrier doesn't.", "clean_boundary": {"method": "r²SCAN", "crystal": "monoclinic", "disorientation_deg": 180.0, "energy_J_m2": 0.073, "excess_volume_A": 0.02, "work_of_separation_J_m2": 3.77, "roomiest_hole_radius_A": 2.03, "roomiest_hole_radius_in_the_bulk_A": 2.03, "repeat_in_coincidence_cells": 1, "found_by": "A search of 1,603 trials on interatomic potentials, ranked by the learned PET-MAD, varied the grains' slide, the boundary's number of atoms and its repeat, at the crystal's composition. r²SCAN relaxed the lowest candidates, and this is the lowest of those that ended soundly, or the simplest that ties with it."}, "gap_of_the_perfect_crystal_eV": {"r²SCAN": 4.59, "HSE06": 5.68, "DD-PBE0": 6.15, "PBEsol": 4.0}, "in_the_perfect_crystal": [{"defect": "Cu as an interstitial", "searched": {"PET-MAD": {"starts": 68, "forms": 1, "paths": 56}, "r²SCAN": {"forms": 1, "paths": 1}}, "forms": [{"form": "A", "Cu": {"neighbours_A": {"O": [1.9, 1.96, 1.97]}, "next_atom_beyond_those_A": 2.41, "Voronoi_volume_A3": 10.0, "Bader_charge_e": 0.65}, "levels": {"r²SCAN": {"highest_filled": {"eV": 1.13, "share_near_the_defect": 0.93}, "lowest_empty": {"eV": 4.7, "share_near_the_defect": 0.32}}, "HSE06": {"highest_filled": {"eV": 0.93, "share_near_the_defect": 0.91}, "lowest_empty": {"eV": 5.81, "share_near_the_defect": 0.3}}}, "over_the_lowest_form_eV": {"r²SCAN": 0.0}}], "main_hops": [{"hop": 1, "between_forms": ["A", "A"], "atoms_that_move_A": [["Cu", 3.27]], "Cu_at_the_top": {"neighbours_A": {"O": [1.81, 1.84, 2.0, 2.05]}, "next_atom_beyond_those_A": 2.39, "Voronoi_volume_A3": 9.9, "Bader_charge_e": 0.66}, "levels": {"r²SCAN": {"highest_filled": {"eV": 0.7, "share_near_the_defect": 0.93}, "lowest_empty": {"eV": 4.7, "share_near_the_defect": 0.21}}, "HSE06": {"highest_filled": {"eV": 0.44, "share_near_the_defect": 0.87}, "lowest_empty": {"eV": 5.82, "share_near_the_defect": 0.2}}}, "top_over_its_two_ends_eV": {"r²SCAN": [1.86, 1.86]}, "top_over_the_lowest_form_eV": {"r²SCAN": 1.86}}], "lowest_route_in_any_direction": {"hops_in_a_repeat": 2, "repeat_A": 5.29, "highest_hop": 1, "migration_barrier_eV": {"r²SCAN": 1.86, "HSE06": 1.89, "DD-PBE0": 1.87, "PBEsol": 1.82}}}], "at_the_boundary": [{"defect": "Cu as an interstitial", "searched": {"PET-MAD": {"starts": 104, "forms": 7, "paths": 123}, "r²SCAN": {"forms": 6, "paths": 3}}, "forms": [{"form": "A", "Cu": {"height_A": 1.77, "neighbours_A": {"O": [1.9, 1.96, 1.97]}, "next_atom_beyond_those_A": 2.47, "Voronoi_volume_A3": 10.0, "Bader_charge_e": 0.65}, "levels": {"r²SCAN": {"highest_filled": {"eV": 1.06, "share_near_the_defect": 0.93}, "lowest_empty": {"eV": 4.62, "share_near_the_defect": 0.47}}, "HSE06": {"highest_filled": {"eV": 0.84, "share_near_the_defect": 0.91}, "lowest_empty": {"eV": 5.73, "share_near_the_defect": 0.45}}}, "over_the_lowest_form_eV": {"r²SCAN": 0.0}}, {"form": "B", "Cu": {"height_A": 3.32, "neighbours_A": {"O": [1.9, 1.96, 1.97]}, "next_atom_beyond_those_A": 2.42, "Voronoi_volume_A3": 10.0, "Bader_charge_e": 0.65}, "levels": {"r²SCAN": {"highest_filled": {"eV": 1.06, "share_near_the_defect": 0.93}, "lowest_empty": {"eV": 4.6, "share_near_the_defect": 0.44}}, "HSE06": {"highest_filled": {"eV": 0.84, "share_near_the_defect": 0.91}, "lowest_empty": {"eV": 5.71, "share_near_the_defect": 0.42}}}, "over_the_lowest_form_eV": {"r²SCAN": 0.05}}], "main_hops": [{"hop": 1, "between_forms": ["A", "B"], "atoms_that_move_A": [["Cu", 1.94]], "Cu_at_the_top": {"height_A": 2.54, "neighbours_A": {"O": [1.99, 2.02, 2.05, 2.06]}, "next_atom_beyond_those_A": 2.5, "Voronoi_volume_A3": 10.3, "Bader_charge_e": 0.66}, "levels": {"r²SCAN": {"highest_filled": {"eV": 2.25, "share_near_the_defect": 0.96}, "lowest_empty": {"eV": 4.52, "share_near_the_defect": 0.65}}}, "top_over_its_two_ends_eV": {"r²SCAN": [0.23, 0.18]}, "top_over_the_lowest_form_eV": {"r²SCAN": 0.23}}, {"hop": 2, "between_forms": ["A", "A"], "atoms_that_move_A": [["Cu", 3.3]], "Cu_at_the_top": {"height_A": 1.71, "neighbours_A": {"O": [1.8, 1.8]}, "next_atom_beyond_those_A": 2.08, "Voronoi_volume_A3": 9.9, "Bader_charge_e": 0.66}, "levels": {"r²SCAN": {"highest_filled": {"eV": 0.75, "share_near_the_defect": 0.91}, "lowest_empty": {"eV": 4.62, "share_near_the_defect": 0.37}}, "HSE06": {"highest_filled": {"eV": 0.56, "share_near_the_defect": 0.88}, "lowest_empty": {"eV": 5.71, "share_near_the_defect": 0.37}}}, "top_over_its_two_ends_eV": {"r²SCAN": [1.84, 1.84]}, "top_over_the_lowest_form_eV": {"r²SCAN": 1.84}}, {"hop": 3, "between_forms": ["B", "B"], "atoms_that_move_A": [["Cu", 3.27]], "Cu_at_the_top": {"height_A": 3.3, "neighbours_A": {"O": [1.81, 1.84, 1.99, 2.06]}, "next_atom_beyond_those_A": 2.38, "Voronoi_volume_A3": 9.9, "Bader_charge_e": 0.66}, "levels": {"r²SCAN": {"highest_filled": {"eV": 0.62, "share_near_the_defect": 0.93}, "lowest_empty": {"eV": 4.65, "share_near_the_defect": 0.29}}, "HSE06": {"highest_filled": {"eV": 0.35, "share_near_the_defect": 0.88}, "lowest_empty": {"eV": 5.75, "share_near_the_defect": 0.3}}}, "top_over_its_two_ends_eV": {"r²SCAN": [1.85, 1.85]}, "top_over_the_lowest_form_eV": {"r²SCAN": 1.9}}], "lowest_route_along_[010]": {"hops_in_a_repeat": 4, "repeat_A": {"[010]": 5.18, "[001]": 0.0}, "highest_hop": 3, "migration_barrier_eV": {"r²SCAN": 1.9, "HSE06": 1.94, "DD-PBE0": 1.92, "PBEsol": 1.87}}, "lowest_route_along_[001]": {"hops_in_a_repeat": 2, "repeat_A": {"[010]": 0.0, "[001]": 5.29}, "highest_hop": 2, "migration_barrier_eV": {"r²SCAN": 1.84, "HSE06": 1.89, "DD-PBE0": 1.87, "PBEsol": 1.83}}}], "result": {"in the perfect crystal": {"migration_barrier_eV": {"r²SCAN": 1.86, "HSE06": 1.89, "DD-PBE0": 1.87, "PBEsol": 1.82}}, "along [010]": {"migration_barrier_eV": {"r²SCAN": 1.9, "HSE06": 1.94, "DD-PBE0": 1.92, "PBEsol": 1.87}}, "along [001]": {"migration_barrier_eV": {"r²SCAN": 1.84, "HSE06": 1.89, "DD-PBE0": 1.87, "PBEsol": 1.83}}, "easiest_direction_less_the_perfect_crystal_eV": {"r²SCAN": -0.01, "HSE06": 0.0, "DD-PBE0": 0.0, "PBEsol": 0.02}, "agreement": "In r²SCAN, HSE06, DD-PBE0 and PBEsol the difference is within 0.05 eV of zero. A charged cell gives no segregation energy, so this doesn't say whether the boundary carries more or less than the crystal. A barrier can be higher only because the defect is bound.", "log10_rates": {"about": "The common logarithm of (kT/h) exp(−E/kT), per second, with that migration barrier as E. The prefactor is assumed, and entropies and correlation are left out, so it may be off by a few powers of ten. It's for a defect that is already there.", "at_400_C": {"easiest direction": {"r²SCAN": -0.6, "HSE06": -1.0, "DD-PBE0": -0.9, "PBEsol": -0.6, "spread": 0.4}, "perfect crystal": {"r²SCAN": -0.8, "HSE06": -1.0, "DD-PBE0": -0.9, "PBEsol": -0.5, "spread": 0.5}}, "at_1000_C": {"easiest direction": {"r²SCAN": 6.1, "HSE06": 5.9, "DD-PBE0": 6.0, "PBEsol": 6.2, "spread": 0.3}, "perfect crystal": {"r²SCAN": 6.1, "HSE06": 5.9, "DD-PBE0": 6.0, "PBEsol": 6.2, "spread": 0.3}}}}, "structures": {"of": "Cu as an interstitial, at the boundary, relaxed in r²SCAN", "cell_A": [[10.3634, 5.2949, 0.0], [0.0, 10.5898, 0.0], [0.0, 0.0, 30.2967]], "boundary_at_z_A": 15.15, "symbols": "O O Hf Hf Hf Hf O O O O Hf Hf Hf Hf O O O O Hf Hf Hf Hf O O O O Hf Hf Hf Hf O O O O O O Hf Hf O O O O Hf Hf O O O O Hf Hf O O O O Hf Hf O O O O Hf Hf O O O O Hf Hf O O O O Hf Hf O O O O Hf Hf O O O O Hf Hf O O O O Hf Hf O O O O O O O O Hf Hf O O O O Hf Hf O O O O Hf Hf O O O O Hf Hf O O O O Hf Hf O O O O Hf Hf O O O O Hf Hf O O O O Hf Hf O O O O Hf Hf O O O O Hf Hf O O O O O O O O Hf Hf O O O O Hf Hf O O O O Hf Hf O O O O Hf Hf O O O O Hf Hf O O O O Hf Hf O O O O Hf Hf O O O O Hf Hf O O O O Hf Hf O O O O Hf Hf O O O O O O O O Hf Hf O O O O Hf Hf O O O O Hf Hf O O O O Hf Hf O O O O Hf Hf O O O O Hf Hf O O O O Hf Hf O O O O Hf Hf O O O O Hf Hf O O O O Hf Hf O O O O Cu", "lowest_form_A": [[1.28, 3.95, 0.27], [1.31, 1.3, 0.27], [4.97, 0.0, 1.13], [2.8, 2.65, 1.13], [2.38, 0.0, 29.16], [0.21, 2.65, 29.16], [3.9, 1.3, 30.03], [3.87, 3.95, 30.03], [1.28, 9.24, 0.27], [1.31, 6.6, 0.27], [4.97, 5.3, 1.13], [2.8, 7.95, 1.13], [2.38, 5.3, 29.16], [0.21, 7.95, 29.16], [3.9, 6.6, 30.03], [3.87, 9.24, 30.03], [6.46, 9.24, 0.27], [6.49, 6.6, 0.27], [10.15, 5.3, 1.13], [7.99, 7.95, 1.13], [7.56, 5.3, 29.16], [5.4, 7.95, 29.16], [9.08, 6.6, 30.03], [9.05, 9.24, 30.03], [6.46, 14.54, 0.27], [6.49, 11.89, 0.27], [10.15, 10.6, 1.13], [7.99, 13.24, 1.13], [7.56, 10.6, 29.16], [5.4, 13.24, 29.16], [9.08, 11.89, 30.03], [9.05, 14.54, 30.03], [4.31, 1.72, 2.18], [3.46, 4.37, 2.18], [1.73, 2.6, 2.88], [0.87, 5.25, 2.88], [2.37, 4.36, 3.92], [0.22, 1.71, 3.92], [3.85, 0.35, 4.79], [3.93, 2.99, 4.79], [1.34, 0.48, 5.31], [1.26, 3.13, 5.31], [2.81, 1.77, 6.17], [4.97, 4.42, 6.17], [4.32, 0.87, 7.22], [3.46, 3.52, 7.22], [0.86, 4.4, 7.92], [1.74, 1.75, 7.92], [2.38, 3.5, 8.95], [0.22, 0.86, 8.95], [3.85, 4.79, 9.83], [3.93, 2.14, 9.83], [1.34, 4.93, 10.35], [1.26, 2.28, 10.35], [2.82, 0.92, 11.2], [4.97, 3.56, 11.2], [3.47, 2.67, 12.26], [4.32, 0.02, 12.27], [0.87, 3.55, 12.96], [1.73, 0.91, 12.95], [0.22, 5.27, 14.0], [2.4, 2.64, 13.99], [3.91, 1.34, 14.88], [3.88, 3.98, 14.88], [1.3, 3.98, 15.4], [1.32, 1.35, 15.41], [2.81, 5.28, 16.28], [4.97, 2.64, 16.28], [4.3, 0.93, 17.33], [3.48, 3.58, 17.34], [1.71, 0.05, 18.02], [0.88, 2.68, 18.01], [0.21, 0.95, 19.08], [2.37, 3.59, 19.07], [3.92, 4.96, 19.94], [3.85, 2.31, 19.94], [1.25, 4.82, 20.46], [1.33, 2.18, 20.46], [4.96, 3.54, 21.34], [2.8, 0.89, 21.34], [4.33, 1.78, 22.37], [3.44, 4.42, 22.37], [0.86, 3.55, 23.09], [1.73, 0.9, 23.08], [0.22, 1.79, 24.13], [2.38, 4.44, 24.13], [3.92, 0.5, 24.98], [3.85, 3.15, 24.98], [1.25, 0.36, 25.51], [1.34, 3.01, 25.51], [4.96, 4.37, 26.38], [2.81, 1.72, 26.38], [3.45, 5.26, 27.42], [4.32, 2.61, 27.42], [0.87, 4.37, 28.11], [1.72, 1.73, 28.11], [4.31, 7.02, 2.18], [3.46, 9.66, 2.18], [1.73, 7.9, 2.88], [0.87, 10.55, 2.88], [2.37, 9.65, 3.92], [0.22, 7.0, 3.92], [3.85, 5.64, 4.79], [3.93, 8.29, 4.79], [1.34, 5.78, 5.31], [1.26, 8.43, 5.31], [2.81, 7.06, 6.17], [4.97, 9.71, 6.17], [4.32, 6.17, 7.22], [3.46, 8.82, 7.22], [0.86, 9.69, 7.92], [1.74, 7.04, 7.92], [2.38, 8.8, 8.95], [0.22, 6.15, 8.95], [3.85, 10.08, 9.83], [3.93, 7.44, 9.83], [1.34, 10.22, 10.35], [1.26, 7.57, 10.35], [2.81, 6.21, 11.2], [4.97, 8.86, 11.21], [3.47, 7.96, 12.27], [4.31, 5.31, 12.27], [0.88, 8.85, 12.94], [1.72, 6.2, 12.95], [0.23, 10.57, 13.98], [2.37, 7.92, 13.98], [3.91, 6.64, 14.87], [3.85, 9.28, 14.87], [1.28, 9.28, 15.4], [1.32, 6.63, 15.41], [2.79, 10.6, 16.28], [4.86, 7.96, 16.26], [4.3, 6.24, 17.34], [3.42, 8.88, 17.33], [1.72, 5.33, 18.02], [0.88, 7.98, 18.02], [0.22, 6.25, 19.08], [2.36, 8.89, 19.09], [3.92, 10.25, 19.94], [3.84, 7.6, 19.94], [1.25, 10.12, 20.46], [1.33, 7.47, 20.47], [4.94, 8.83, 21.35], [2.8, 6.18, 21.34], [4.32, 7.07, 22.37], [3.44, 9.72, 22.37], [0.86, 8.85, 23.08], [1.72, 6.19, 23.08], [0.22, 7.09, 24.13], [2.37, 9.73, 24.13], [3.92, 5.8, 24.98], [3.85, 8.44, 24.98], [1.25, 5.66, 25.51], [1.34, 8.31, 25.51], [4.96, 9.66, 26.38], [2.81, 7.02, 26.38], [3.45, 10.56, 27.42], [4.32, 7.91, 27.42], [0.87, 9.67, 28.11], [1.72, 7.02, 28.11], [9.49, 7.02, 2.18], [8.65, 9.66, 2.18], [6.91, 7.9, 2.88], [6.05, 10.55, 2.88], [7.56, 9.65, 3.92], [5.4, 7.0, 3.92], [9.03, 5.64, 4.79], [9.11, 8.29, 4.79], [6.52, 5.78, 5.31], [6.44, 8.43, 5.31], [7.99, 7.06, 6.17], [10.15, 9.71, 6.17], [9.51, 6.17, 7.22], [8.64, 8.82, 7.22], [6.04, 9.69, 7.92], [6.92, 7.04, 7.93], [7.56, 8.8, 8.95], [5.4, 6.15, 8.95], [9.03, 10.08, 9.83], [9.11, 7.44, 9.84], [6.52, 10.22, 10.35], [6.44, 7.58, 10.36], [7.99, 6.21, 11.21], [10.16, 8.86, 11.2], [8.65, 7.96, 12.26], [9.5, 5.31, 12.26], [6.06, 8.85, 12.97], [6.91, 6.2, 12.97], [5.39, 10.58, 14.0], [7.58, 7.93, 13.99], [9.12, 6.58, 14.83], [9.05, 9.27, 14.91], [6.44, 9.29, 15.44], [6.52, 6.65, 15.46], [7.98, 10.62, 16.28], [10.2, 7.91, 16.25], [9.49, 6.21, 17.32], [8.72, 8.91, 17.42], [6.91, 5.36, 17.99], [5.96, 8.08, 18.09], [5.38, 6.24, 19.09], [7.56, 8.97, 19.21], [9.09, 10.28, 19.96], [9.03, 7.62, 19.95], [6.42, 10.15, 20.51], [6.52, 7.48, 20.47], [10.15, 8.83, 21.36], [7.99, 6.19, 21.34], [9.51, 7.07, 22.38], [8.62, 9.72, 22.37], [6.04, 8.85, 23.08], [6.91, 6.2, 23.08], [5.4, 7.08, 24.13], [7.55, 9.73, 24.13], [9.1, 5.8, 24.98], [9.03, 8.44, 24.98], [6.43, 5.66, 25.5], [6.52, 8.3, 25.51], [10.15, 9.66, 26.38], [7.99, 7.02, 26.38], [8.64, 10.56, 27.42], [9.5, 7.91, 27.42], [6.06, 9.67, 28.11], [6.9, 7.02, 28.11], [9.49, 12.31, 2.18], [8.65, 14.96, 2.18], [6.91, 13.2, 2.88], [6.05, 15.84, 2.88], [7.56, 14.95, 3.92], [5.4, 12.3, 3.92], [9.03, 10.94, 4.79], [9.11, 13.58, 4.79], [6.52, 11.07, 5.31], [6.44, 13.72, 5.31], [7.99, 12.36, 6.17], [10.15, 15.01, 6.17], [9.5, 11.46, 7.22], [8.64, 14.11, 7.22], [6.04, 14.99, 7.92], [6.92, 12.34, 7.92], [7.56, 14.09, 8.95], [5.4, 11.44, 8.95], [9.03, 15.38, 9.82], [9.11, 12.73, 9.82], [6.52, 15.52, 10.36], [6.44, 12.87, 10.35], [8.0, 11.5, 11.2], [10.15, 14.15, 11.19], [8.65, 13.25, 12.26], [9.49, 10.6, 12.27], [6.06, 14.15, 12.95], [6.9, 11.49, 12.95], [5.39, 15.86, 13.98], [7.56, 13.2, 13.98], [9.09, 11.9, 14.88], [9.08, 14.52, 14.85], [6.48, 14.57, 15.39], [6.5, 11.93, 15.42], [8.04, 15.75, 16.23], [10.18, 13.2, 16.27], [9.49, 11.51, 17.34], [8.67, 14.13, 17.34], [6.92, 10.65, 18.05], [6.06, 13.29, 18.02], [5.39, 11.55, 19.08], [7.56, 14.19, 19.08], [9.1, 15.56, 19.94], [9.03, 12.92, 19.94], [6.43, 15.42, 20.45], [6.52, 12.78, 20.46], [10.14, 14.13, 21.34], [7.99, 11.51, 21.36], [9.51, 12.38, 22.38], [8.62, 15.02, 22.37], [6.04, 14.14, 23.08], [6.92, 11.5, 23.09], [5.39, 12.38, 24.13], [7.55, 15.03, 24.13], [9.11, 11.09, 24.98], [9.03, 13.74, 24.98], [6.43, 10.95, 25.51], [6.52, 13.6, 25.5], [10.14, 14.96, 26.38], [7.99, 12.31, 26.38], [8.64, 15.85, 27.42], [9.5, 13.2, 27.42], [6.06, 14.96, 28.11], [6.9, 12.32, 28.11], [7.46, 7.57, 16.92]], "top_of_the_easiest_route_A": [[1.28, 3.95, 0.27], [1.31, 1.3, 0.27], [4.97, 0.0, 1.13], [2.8, 2.65, 1.13], [2.38, 0.0, 29.16], [0.21, 2.65, 29.16], [3.9, 1.3, 30.03], [3.87, 3.95, 30.03], [1.28, 9.24, 0.27], [1.31, 6.6, 0.27], [4.97, 5.3, 1.13], [2.8, 7.95, 1.13], [2.38, 5.3, 29.16], [0.21, 7.95, 29.16], [3.9, 6.6, 30.03], [3.87, 9.24, 30.03], [6.46, 9.24, 0.27], [6.49, 6.6, 0.27], [10.15, 5.3, 1.13], [7.99, 7.95, 1.13], [7.56, 5.3, 29.16], [5.4, 7.95, 29.16], [9.08, 6.6, 30.03], [9.05, 9.24, 30.03], [6.46, 14.54, 0.27], [6.49, 11.89, 0.27], [10.15, 10.6, 1.13], [7.99, 13.24, 1.13], [7.56, 10.6, 29.16], [5.4, 13.24, 29.16], [9.08, 11.89, 30.03], [9.05, 14.54, 30.03], [4.31, 1.73, 2.18], [3.46, 4.37, 2.18], [1.73, 2.61, 2.88], [0.86, 5.26, 2.88], [2.37, 4.37, 3.92], [0.22, 1.72, 3.92], [3.84, 0.36, 4.78], [3.92, 3.01, 4.78], [1.33, 0.5, 5.31], [1.25, 3.15, 5.31], [2.8, 1.78, 6.16], [4.96, 4.43, 6.16], [4.32, 0.9, 7.2], [3.44, 3.55, 7.2], [0.85, 4.42, 7.92], [1.73, 1.77, 7.91], [2.37, 3.53, 8.94], [0.21, 0.89, 8.94], [3.84, 4.82, 9.81], [3.92, 2.17, 9.82], [1.32, 4.96, 10.34], [1.25, 2.32, 10.34], [2.79, 0.95, 11.18], [4.95, 3.6, 11.19], [3.47, 2.68, 12.26], [4.28, 0.04, 12.23], [0.89, 3.59, 12.93], [1.71, 0.93, 12.94], [0.23, 5.3, 13.97], [2.38, 2.63, 13.99], [3.91, 1.32, 14.87], [3.88, 3.95, 14.88], [1.29, 3.97, 15.39], [1.3, 1.35, 15.41], [2.73, 5.2, 16.26], [4.98, 2.64, 16.27], [4.35, 0.89, 17.32], [3.42, 3.51, 17.33], [1.74, 0.07, 18.03], [0.84, 2.7, 18.04], [0.22, 0.94, 19.07], [2.37, 3.57, 19.09], [3.92, 4.92, 19.96], [3.85, 2.29, 19.94], [1.26, 4.82, 20.48], [1.34, 2.16, 20.47], [4.96, 3.51, 21.35], [2.81, 0.87, 21.34], [4.33, 1.76, 22.38], [3.45, 4.41, 22.39], [0.87, 3.54, 23.1], [1.74, 0.89, 23.08], [0.23, 1.78, 24.14], [2.38, 4.43, 24.14], [3.93, 0.49, 24.98], [3.85, 3.14, 24.99], [1.26, 0.35, 25.51], [1.34, 3.0, 25.52], [4.97, 4.36, 26.38], [2.81, 1.71, 26.38], [3.46, 5.26, 27.42], [4.32, 2.61, 27.42], [0.87, 4.37, 28.11], [1.72, 1.72, 28.11], [4.31, 7.02, 2.18], [3.46, 9.67, 2.18], [1.73, 7.9, 2.88], [0.86, 10.55, 2.88], [2.37, 9.66, 3.92], [0.22, 7.02, 3.92], [3.84, 5.65, 4.78], [3.92, 8.3, 4.78], [1.33, 5.79, 5.31], [1.25, 8.44, 5.31], [2.8, 7.08, 6.16], [4.96, 9.73, 6.16], [4.32, 6.19, 7.2], [3.44, 8.84, 7.2], [0.85, 9.72, 7.91], [1.73, 7.06, 7.91], [2.36, 8.83, 8.94], [0.21, 6.18, 8.94], [3.83, 10.12, 9.8], [3.92, 7.46, 9.81], [1.32, 10.26, 10.34], [1.25, 7.61, 10.34], [2.8, 6.24, 11.18], [4.95, 8.89, 11.17], [3.45, 7.99, 12.25], [4.29, 5.34, 12.25], [0.85, 8.89, 12.95], [1.7, 6.25, 12.92], [0.19, 10.62, 14.0], [2.34, 7.95, 13.95], [3.8, 6.54, 14.85], [3.88, 9.22, 14.89], [1.28, 9.32, 15.4], [1.3, 6.65, 15.41], [2.81, 10.58, 16.28], [4.68, 7.72, 16.29], [4.22, 6.12, 17.4], [3.39, 8.84, 17.35], [1.69, 5.31, 18.02], [0.86, 8.02, 18.05], [0.24, 6.26, 19.1], [2.37, 8.9, 19.12], [3.94, 10.24, 19.94], [3.84, 7.58, 19.97], [1.25, 10.12, 20.47], [1.34, 7.46, 20.48], [4.96, 8.81, 21.35], [2.8, 6.16, 21.36], [4.33, 7.05, 22.38], [3.44, 9.7, 22.37], [0.86, 8.84, 23.08], [1.73, 6.19, 23.09], [0.22, 7.08, 24.14], [2.38, 9.72, 24.13], [3.93, 5.79, 24.99], [3.85, 8.44, 24.98], [1.26, 5.65, 25.51], [1.34, 8.3, 25.51], [4.97, 9.66, 26.38], [2.81, 7.01, 26.38], [3.46, 10.55, 27.42], [4.32, 7.9, 27.42], [0.88, 9.67, 28.11], [1.72, 7.02, 28.11], [9.49, 7.02, 2.18], [8.64, 9.67, 2.18], [6.91, 7.9, 2.88], [6.04, 10.55, 2.88], [7.55, 9.66, 3.92], [5.4, 7.02, 3.92], [9.02, 5.66, 4.78], [9.11, 8.3, 4.78], [6.51, 5.79, 5.31], [6.44, 8.44, 5.31], [7.98, 7.08, 6.16], [10.14, 9.73, 6.16], [9.5, 6.19, 7.2], [8.63, 8.84, 7.21], [6.03, 9.71, 7.92], [6.91, 7.07, 7.91], [7.55, 8.83, 8.94], [5.4, 6.18, 8.94], [9.02, 10.12, 9.82], [9.1, 7.47, 9.82], [6.51, 10.26, 10.34], [6.44, 7.6, 10.33], [7.98, 6.24, 11.19], [10.15, 8.9, 11.19], [8.65, 8.0, 12.25], [9.48, 5.36, 12.26], [6.03, 8.87, 12.89], [6.89, 6.24, 12.95], [5.38, 10.62, 13.94], [7.56, 7.97, 13.95], [9.05, 6.69, 14.88], [9.13, 9.35, 14.92], [6.66, 9.49, 15.13], [6.41, 6.72, 15.41], [8.12, 10.79, 16.2], [10.14, 7.95, 16.28], [9.47, 6.24, 17.34], [8.62, 8.91, 17.36], [6.88, 5.36, 18.03], [5.93, 7.97, 18.18], [5.39, 6.2, 19.15], [7.63, 8.9, 19.22], [9.12, 10.25, 19.95], [9.05, 7.6, 19.97], [6.44, 10.11, 20.47], [6.54, 7.45, 20.52], [10.18, 8.82, 21.38], [8.01, 6.16, 21.37], [9.52, 7.06, 22.39], [8.63, 9.7, 22.36], [6.04, 8.84, 23.09], [6.92, 6.18, 23.1], [5.4, 7.08, 24.14], [7.56, 9.72, 24.13], [9.11, 5.78, 24.99], [9.04, 8.43, 24.98], [6.44, 5.65, 25.52], [6.52, 8.3, 25.51], [10.15, 9.66, 26.38], [7.99, 7.01, 26.38], [8.64, 10.55, 27.42], [9.5, 7.9, 27.42], [6.06, 9.67, 28.11], [6.9, 7.02, 28.11], [9.49, 12.32, 2.18], [8.64, 14.96, 2.18], [6.91, 13.2, 2.88], [6.04, 15.85, 2.88], [7.55, 14.96, 3.91], [5.4, 12.31, 3.92], [9.02, 10.95, 4.78], [9.11, 13.6, 4.78], [6.51, 11.09, 5.31], [6.44, 13.74, 5.31], [7.98, 12.38, 6.16], [10.14, 15.02, 6.16], [9.5, 11.49, 7.21], [8.63, 14.14, 7.21], [6.03, 15.01, 7.91], [6.91, 12.36, 7.91], [7.55, 14.12, 8.94], [5.39, 11.48, 8.94], [9.02, 15.41, 9.82], [9.1, 12.76, 9.82], [6.51, 15.55, 10.34], [6.43, 12.9, 10.34], [7.98, 11.55, 11.2], [10.14, 14.2, 11.19], [8.63, 13.31, 12.25], [9.47, 10.64, 12.27], [6.05, 14.2, 12.94], [6.87, 11.58, 12.94], [5.38, 15.89, 13.98], [7.56, 13.3, 13.98], [9.13, 12.03, 14.83], [9.05, 14.64, 14.88], [6.45, 14.64, 15.4], [6.54, 12.04, 15.42], [7.95, 15.92, 16.27], [10.2, 13.31, 16.28], [9.55, 11.58, 17.32], [8.63, 14.19, 17.32], [6.97, 10.69, 18.03], [6.03, 13.31, 18.03], [5.4, 11.54, 19.07], [7.56, 14.19, 19.07], [9.1, 15.55, 19.94], [9.03, 12.9, 19.94], [6.44, 15.4, 20.47], [6.52, 12.76, 20.46], [10.15, 14.12, 21.34], [7.99, 11.49, 21.36], [9.52, 12.36, 22.37], [8.63, 15.0, 22.38], [6.05, 14.12, 23.08], [6.92, 11.49, 23.09], [5.4, 12.37, 24.14], [7.56, 15.01, 24.14], [9.11, 11.08, 24.98], [9.03, 13.73, 24.99], [6.44, 10.94, 25.51], [6.52, 13.59, 25.51], [10.15, 14.95, 26.38], [7.99, 12.3, 26.38], [8.64, 15.84, 27.42], [9.5, 13.2, 27.42], [6.06, 14.96, 28.11], [6.9, 12.31, 28.11], [6.58, 9.01, 16.86]]}, "run_times": ["search for forms and paths on the learned potential PET-MAD (289 atoms): 9,777 s on 16 vCPUs (AMD EPYC 9755).", "r²SCAN relaxations of forms, paths and saddles in the DFT code, 35 runs (289 atoms): 23 to 69 s each on one H100.", "search for forms and paths on the learned potential PET-MAD, 7 runs (241 to 289 atoms): 1 to 4,423 s each on 8 vCPUs (AMD EPYC 9755).", "r²SCAN single point, with a search for lower electronic states, in the DFT code, 8 runs (240 to 289 atoms): 27 to 62 s each on one H100.", "HSE06 stresses of the perfect crystal, for its lattice, in the DFT code (12 atoms): 42 s on 16 vCPUs (AMD EPYC).", "HSE06 single point, with a search for lower electronic states, in the DFT code, 7 runs (241 to 289 atoms): 93 to 163 s each on one H100.", "r²SCAN electronic permittivity of the perfect crystal (12 atoms): 29 s on 16 vCPUs (AMD EPYC).", "DD-PBE0 stresses of the perfect crystal, for its lattice, in the DFT code (12 atoms): 34 s on 16 vCPUs (AMD EPYC).", "DD-PBE0 single point, with a search for lower electronic states, in the DFT code, 7 runs (241 to 289 atoms): 102 to 182 s each on one H100.", "PBEsol stresses of the perfect crystal, for its lattice, in the DFT code (12 atoms): 10 s on 16 vCPUs (AMD EPYC).", "PBEsol single point, with a search for lower electronic states, in the DFT code, 6 runs (241 to 289 atoms): 21 to 26 s each on one H100.", "r²SCAN single point, with a search for lower electronic states, in the DFT code (288 atoms): 37 s on one H200.", "PBEsol single point, with a search for lower electronic states, in the DFT code, 2 runs (240 to 288 atoms): 21 to 22 s each on one H200.", "r²SCAN band edges of the perfect crystal (12 atoms): 5 s on 16 vCPUs (AMD EPYC).", "HSE06 band edges of the perfect crystal (12 atoms): 14 s on 16 vCPUs (AMD EPYC).", "DD-PBE0 band edges of the perfect crystal (12 atoms): 16 s on 16 vCPUs (AMD EPYC).", "PBEsol band edges of the perfect crystal (12 atoms): 4 s on 16 vCPUs (AMD EPYC).", "r²SCAN relaxations of forms, paths and saddles in the DFT code, 27 runs (241 atoms): 211 to 2,390 s each on 16 vCPUs (AMD EPYC 9755, Intel Xeon 6975P-C, Intel Xeon Platinum 8488C).", "HSE06 single point, with a search for lower electronic states, in the DFT code (240 atoms): 86 s on one H200.", "DD-PBE0 single point, with a search for lower electronic states, in the DFT code (240 atoms): 99 s on one H200."]}